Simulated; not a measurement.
{"formula": "Ni4Zn5", "space_group": "I4/mmm", "property": "orbital make-up of the electronic states", "method": {"name": "r²SCAN, with Löwdin's projections of the states", "program": "our DFT code", "known_error": "In our tests on 61 crystals, our DFT code and VASP agreed within 0.05 eV on a centre and 1 point on a share nine times in ten, but another choice of orbitals often changes a share by 10 to 60% of itself, and typically moves a centre by 0.1 eV, or by 0.3 for an early metal's d and 0.7 for a metal's p."}, "notes": ["Our DFT code projects the states on free atoms' orbitals, made orthogonal by Löwdin's method, and our own script averages over energy, so counts and shares are approximate.", "A shell's centre is the mean energy of the middle 80% of its filled states, over all its element's atoms, and its marks are the means around their 10% and 90% points. Its count includes its share of the bonds, so a formally empty shell has one too.", "In our tests against measurement (in arXiv:1505.05245 and arXiv:2007.11150), r²SCAN put the d states of Zn and Cd 1.6 to 3.2 eV too high.", "Energies are from the Fermi level, and states are counted down to −12 eV, or −17 for Zn 3d. A shell may have gaps between its marks, so its centre is a mean and needn't be a level. Weight in a distant band can pull a mark far out, and the centre too.", "Densities of states are of both spins, and are converged to about 5%, except beside narrow peaks and in dips. Those at the Fermi level are averaged over about 0.1 eV, so beside a steep edge they take in its tail.", "The rest of the states lies in shells that aren't named, such as most elements' outer s, or in no orbital, as between the atoms. Most metals' empty p shells aren't projected on, so their neighbours' counts and shares take in part of that weight."], "values": {"filled_shells": {"Ni 3d": {"electrons_per_atom": 9.0, "centre_eV": -1.8, "lower_mark_eV": -3.3, "upper_mark_eV": -0.7}, "Zn 3d": {"electrons_per_atom": 10.0, "centre_eV": -7.81, "lower_mark_eV": -8.5, "upper_mark_eV": -7.1}}, "states_at_the_fermi_level_per_eV_per_atom": 0.52, "mean_states_per_eV_per_atom_in_ranges_from_the_fermi_level": {"−1.5 to 0 eV": 1.23, "−0.3 to 0 eV": 0.45, "0 to 0.3 eV": 0.5, "0 to 1.5 eV": 0.36}, "shares_at_the_fermi_level_percent": {"Ni 3d": 65, "Zn 3d": 1, "the rest": 34}, "states_at_the_fermi_level_per_eV_per_atom_of_its_element": {"Ni 3d": 0.76, "Zn 3d": 0.01}}, "structure": {"cell": {"a": 7.6, "c": 3.697}, "sites": [["Ni", "8i", 0.3363, 0, 0], ["Zn", "2a", 0, 0, 0], ["Zn", "8h", 0.3287, 0.3287, 0]], "relaxed_in": "r²SCAN", "starting_structure": "a calculated one from the Alexandria database"}, "ground_state": {"method": "r²SCAN", "program": "our DFT code", "energy_above_hull_meV_per_atom": 88, "magnetic_order": "none"}, "notes_on_the_results": {"notes": ["Within 1.5 eV of the Fermi level the density of states, per eV and atom and averaged over about 0.1 eV, is highest (2.09) at −0.90 eV. It stays above half of that from −2.33 to −0.68 eV, which reaches beyond those 1.5 eV. Within 1.5 eV of the Fermi level it is lowest (0.25) at the upper end of that range."]}, "run_times": {"this_property": ["Our DFT code, r²SCAN single point with density of states (9 atoms, 11×11×11 k-mesh, 20×20×20 k-mesh for the density of states): 49 s on 16 vCPUs (Intel Xeon)."]}}